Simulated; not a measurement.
{"formula": "Y11Mg9Ag4", "space_group": "Cmmm", "property": "relaxed structure and formation energy", "method": {"name": "r²SCAN", "program": "dft", "known_error": "On alloys and other crystals with few anions or none in our tests, it missed measured formation enthalpies by 0.05 eV per atom and volumes by 1.5% on average. Its competing phases and elements may have used any of our builds. Put on one zero, their energies agreed within 0.13 meV per atom in nine of ten, but about one magnetic run in fifty ended in another state."}, "notes": ["The hull is built from a list of measured and predicted phases of these elements, in the same method. Most of those were relaxed by a learned potential and then loosely by DFT, which in a few left the potential's cell as it was.", "In our tests the cohesive energies of 22 transition metals missed by 0.4 eV per atom on average, and a compound carries its elements' errors in proportion.", "The states at the Fermi level are averaged over about 0.1 eV.", "A label such as Y1 counts that element's sites, in the structure's order.", "The formation energy is relative to hcp Y (ferromagnetic in r²SCAN, unlike the real metal; the moments lower that metal by about 40 meV per Y atom), hcp Mg and fcc Ag.", "Our list of phases has no other structure of this formula, so none was compared."], "caution": "Some of these results are doubtful; see the notes after them.", "values": {"formation_energy_eV_per_atom": -0.182, "energy_above_hull_meV_per_atom": 8, "cohesive_energy_eV_per_atom": 3.19, "band_gap_eV": 0.0, "states_at_fermi_level_per_eV_per_atom": 0.9, "unenhanced_sommerfeld_coefficient_mJ_per_K2_per_mol_of_atoms": 2.12, "density_g_per_cm3": 4.27, "volume_Å3_per_atom": 26.36, "magnetic_order": "antiferromagnetic", "kind_of_order_is_decided_in_this_method": false, "net_moment_μB_per_formula_unit": 0.0, "dimensions_of_bonding": 3, "is_polar": false, "nearest_neighbours_Å": {"Y–Ag": 2.97, "Mg–Ag": 3.16, "Mg–Mg": 3.2, "Y–Mg": 3.27}, "neighbours": {"Y1": "8 Mg at 3.27 Å and 4 Y (2 at 3.61 and 2 at 3.72 Å) [cuboctahedron]", "Y2 and Y4": "4 Ag at 3.02 Å and 6 Mg at 3.40 to 3.59 Å", "Y3": "8 Mg (4 at 3.35 and 4 at 3.42 Å) and 5 Y (1 at 3.61, 2 at 3.65 and 2 at 3.72 Å)", "Y5": "2 Ag at 2.97 Å (77° apart), 6 Mg (2 at 3.28, 2 at 3.32 and 2 at 3.41 Å) and 4 Y (1 at 3.58, 1 at 3.65 and 2 at 3.72 Å)", "Mg1": "4 Ag at 3.16 Å, 8 Y (4 at 3.58 and 4 at 3.59 Å) and 2 Mg at 3.72 Å", "Mg2": "3 Mg (1 at 3.20 and 2 at 3.72 Å), 1 Ag at 3.28 Å and 8 Y at 3.32 to 3.42 Å", "Mg3": "1 Ag at 3.21 Å, 8 Y at 3.27 to 3.42 Å and 3 Mg (1 at 3.31 and 2 at 3.72 Å)", "Ag": "6 Y (2 at 2.97 and 4 at 3.02 Å) and 3 Mg (1 at 3.16, 1 at 3.21 and 1 at 3.28 Å)"}, "shortest_distances_of_other_pairs_Å": {"Ag–Ag": 3.72}, "lowest_mixture_of_other_formulas": [{"formula": "YMg", "space_group": "Pm-3m", "share_of_atoms": 0.583, "formation_energy_eV_per_atom": -0.112, "structure_is_from": "the Materials Project"}, {"formula": "YMgAg", "space_group": "P-62m", "share_of_atoms": 0.25, "formation_energy_eV_per_atom": -0.284, "structure_is_from": "the Materials Project"}, {"formula": "YAg", "space_group": "Pm-3m", "share_of_atoms": 0.167, "formation_energy_eV_per_atom": -0.323, "structure_is_from": "the Materials Project"}], "energy_above_that_mixture_meV_per_atom": 8}, "structure": {"cell": {"a": 15.007, "b": 22.681, "c": 3.717}, "sites": [["Y", "2a", 0, 0, 0], ["Y", "4g", 0.2955, 0, 0], ["Y", "4i", 0, 0.159, 0], ["Y", "4i", 0, 0.365, 0], ["Y", "8p", 0.2428, 0.1712, 0], ["Mg", "2c", 0.5, 0, 0.5], ["Mg", "8q", 0.1066, 0.2597, 0.5], ["Mg", "8q", 0.1408, 0.0731, 0.5], ["Ag", "8q", 0.1485, 0.4015, 0.5]], "relaxed_in": "r²SCAN", "before_relaxation": {"source": "a calculated one from the Alexandria database", "space_group": "Cmmm", "cell": {"a": 14.934, "b": 22.658, "c": 3.74}, "sites": [["Y", "2a", 0, 0, 0], ["Y", "4g", 0.2879, 0, 0], ["Y", "4i", 0, 0.1603, 0], ["Y", "4i", 0, 0.3619, 0], ["Y", "8p", 0.2427, 0.1717, 0], ["Mg", "2c", 0.5, 0, 0.5], ["Mg", "8q", 0.1081, 0.2585, 0.5], ["Mg", "8q", 0.1377, 0.0751, 0.5], ["Ag", "8q", 0.1478, 0.4027, 0.5]]}}, "notes_on_the_results": {"notes": ["DFT reaches this structure both by itself and after a learned potential has taken the relaxation's first steps. No distortion of lower symmetry was looked for, except any that an order of spins or orbitals brings, so the crystal may be unstable against one.", "The relaxed crystal is itself among the listed phases, one from Alexandria.", "The magnetic order is undecided, since the lowest states are too close to rank with confidence. DFT often gives a metal weak moments that the real one lacks, so this one's may not be real."]}, "run_times": {"relaxation_and_ground_state": ["The learned potential PET-MAD, first guess at the structure, which DFT may not use (24 atoms): 11 s on 4 vCPUs (Intel Xeon).", "r²SCAN single point, 8 runs (24 atoms): from 38 s (56 k-points, light settings) to 3.3 min (56 k-points, spin-polarised, light settings) on 4 vCPUs, summing to 12 min.", "r²SCAN single point, 6 runs (spin-polarised): from 60 s (48 atoms, 32 k-points, light settings) to 2.4 min (48 atoms, 88 k-points) on 16 vCPUs (AMD EPYC), summing to 9.3 min.", "r²SCAN single point, 4 runs (spin-polarised): from 5 s (48 atoms, 28 k-points, light settings) to 9 s (96 atoms, 16 k-points, light settings) on one H100 GPU, summing to 26 s.", "r²SCAN relaxation, 2 runs (24 atoms, spin-polarised): 27 s (24 k-points, 3 steps) and 2.3 min (64 k-points, 5 steps) on 16 vCPUs.", "r²SCAN single point with band energies (48 atoms, 88 k-points, bands at 80 k-points, spin-polarised): 3.7 min on 16 vCPUs (AMD EPYC).", "Together these used 5.0 vCPU-hours and 26 s of an H100."]}}